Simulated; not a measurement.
{"formula": "Pt6InAs", "space_group": "P4/mmm", "property": "relaxed structure and formation energy", "method": {"name": "r²SCAN", "program": "our DFT code", "known_error": "On alloys and other crystals with few anions or none in our tests, it missed measured formation enthalpies by 0.05 eV per atom and volumes by 1.5% on average. Its competing phases and elements may have used any of our builds. Put on one zero, their energies agreed within 0.13 meV per atom in nine of ten, but about one magnetic run in fifty ended in another state."}, "notes": ["A learned potential took the relaxation's first steps, and DFT finished it. No distortion of lower symmetry was looked for, except any that an order of spins or orbitals brings, so the crystal may be unstable against one.", "The values with spin–orbit coupling rest on a further run, with no atom moved. All the others leave it out. In our tests on six compounds, our DFT code and VASP differed by 0.01 eV per atom on average in the coupling's effect on the formation energy.", "The hull is built from a list of measured and predicted phases of these elements, in the same method. Most of those were relaxed by a learned potential and then loosely by DFT, which in a few left the potential's cell as it was.", "In our tests the cohesive energies of 22 transition metals missed by 0.4 eV per atom on average, and a compound carries its elements' errors in proportion.", "The states at the Fermi level are averaged over about 0.1 eV.", "A label such as Pt1 counts that element's sites, in the structure's order.", "Our list of phases has no other structure of this formula, so none was compared."], "structure": {"cell": {"a": 4.007, "c": 7.919}, "sites": [["Pt", "1a", 0, 0, 0], ["Pt", "1b", 0, 0, 0.5], ["Pt", "4i", 0, 0.5, 0.255], ["In", "1c", 0.5, 0.5, 0], ["As", "1d", 0.5, 0.5, 0.5]], "relaxed_in": "r²SCAN", "before_relaxation": {"source": "a guess, made by putting other elements into a known structure and scaling its cell", "space_group": "P4/mmm", "cell": {"a": 4.01, "c": 7.992}, "sites": [["Pt", "1a", 0, 0, 0], ["Pt", "1b", 0, 0, 0.5], ["Pt", "4i", 0, 0.5, 0.2662], ["In", "1c", 0.5, 0.5, 0], ["As", "1d", 0.5, 0.5, 0.5]]}}, "values": {"formation_energy_eV_per_atom": -0.199, "energy_above_hull_meV_per_atom": 153, "cohesive_energy_eV_per_atom": 5.12, "band_gap_eV": 0.0, "states_at_fermi_level_per_eV_per_atom": 0.61, "unenhanced_sommerfeld_coefficient_mJ_per_K2_per_mol_of_atoms": 1.45, "density_g_per_cm3": 17.77, "volume_Å3_per_atom": 15.89, "magnetic_order": "none", "formation_energy_with_spin_orbit_eV_per_atom": -0.17, "band_gap_with_spin_orbit_eV": 0.0, "states_at_fermi_level_with_spin_orbit_per_eV_per_atom": 0.69, "dimensions_of_bonding": 3, "is_polar": false, "nearest_neighbours_Å": {"Pt–As": 2.79, "Pt–Pt": 2.79, "Pt–In": 2.83}, "neighbours": {"Pt1": "4 In at 2.83 Å and 8 Pt at 2.84 Å [cuboctahedron]", "Pt2": "8 Pt at 2.79 Å and 4 As at 2.83 Å", "Pt3": "8 Pt (2 at 2.79, 4 at 2.83 and 2 at 2.84 Å), 2 As at 2.79 Å and 2 In at 2.84 Å", "In": "12 Pt (4 at 2.83 and 8 at 2.84 Å) [cuboctahedron]", "As": "12 Pt (8 at 2.79 and 4 at 2.83 Å) [AsPt₁₂ cuboctahedron]"}, "lowest_mixture_of_other_formulas": [{"formula": "Pt5InAs", "space_group": "P4/mmm", "share_of_atoms": 0.875, "formation_energy_eV_per_atom": -0.402, "structure_is_from": "the Materials Project"}, {"formula": "Pt", "share_of_atoms": 0.125}], "energy_above_that_mixture_meV_per_atom": 153}, "notes_on_the_results": {"notes": ["Through its 4 As, Pt2 shares edges with 12 Pt, and corners with 20 Pt (Pt–As–Pt 121 to 180°). Through its 2 As, Pt3 shares edges with 3 Pt, and corners with 16 Pt (Pt–As–Pt 61 to 180°). That count leaves out In.", "The formation energy is relative to fcc Pt, tetragonal In and black As (not its usual form).", "No lower state came from starting with parallel or opposed spins."]}, "run_times": {"relaxation_and_ground_state": ["The learned potential PET-MAD, first guess at the structure, which DFT may not use (8 atoms): 11 s on 4 vCPUs (Intel Xeon).", "Our DFT code, r²SCAN single point, 12 runs (8 atoms): from 5 s (294 k-points, light settings) to 22 s (294 k-points, spin-polarised, light settings) on 4 vCPUs (AMD EPYC), summing to 2.7 min.", "Our DFT code, r²SCAN relaxation (8 atoms, 294 k-points, 6 steps): 19 s on 4 vCPUs (AMD EPYC).", "Our DFT code, r²SCAN single point with band energies (8 atoms, 384 k-points, bands at 160 k-points): 16 s on 4 vCPUs (AMD EPYC).", "Our DFT code, r²SCAN single point with density of states (8 atoms, 144 k-points, 1,152-point k-mesh for the density of states): 19 s on 4 vCPUs (AMD EPYC).", "Our DFT code, r²SCAN+SOC single point with density of states (8 atoms, 144 k-points, 1,152-point k-mesh for the density of states): 20 s on 16 vCPUs (AMD EPYC).", "Together these used 21 vCPU-minutes."]}}